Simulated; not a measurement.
{"material": "amorphous SiO₂/largely crystalline HfO₂ with an oxide layer of 75% In and 25% Ca", "family": "dipole layers between amorphous silica and largely crystalline hafnia", "design": {"dopant": "Ca", "codopant": "In", "share": 75}, "added_cations_1e14_per_cm2": {"Ca": 1.81, "In": 5.44}, "method": "Learned potentials made this structure. NEP89 quenched the two films, and PET-MAD relaxed them, and then, with every mass set to 25 u, melted the middle of the stack at 5000 K, held it at 3200 K for 4.5 ps, cooled it to 1400 K in 9 ps and then to 100 K, and relaxed it. r²SCAN at 500 eV (PAW, Γ point, dipole correction) then relaxed it for up to 12 steps, towards 0.12 eV/Å. Atoms tagged 0 stayed where the potentials put them, and those tagged 2 moved as one body. The undoped stacks' and crystalline oxides' values were calculated beforehand in the DFT code, with the same PAW files. A threshold shift is the vacuum step of a blank, which is the same stack with a layer of HfO₂, less this stack's.", "check_against_measurements": "This method missed its check: for six elements, differences between mean shifts were 0.32 V off, where 0.25 was allowed and predicting no change gives 0.44. That supports a large change's direction, and not its size. The other quantities are unchecked. No measured shift was compared for Ca. No measured shift was compared for In.", "limits": "There is no silicon channel, gate metal or fixed charge, and the layer was put at the interface by hand. The potentials have no explicit long-range electrostatics. PET-MAD's energies favour large dipoles more than r²SCAN's do, so it probably exaggerates differences between layers. The slab's free faces can set its gap. The melt's height is fixed by an assumed volume for each oxide, which the added thickness mostly repeats.", "note": "This is one small glass. Its step scatters from glass to glass by 0.6 to 1.2 V, depending on the layer, so only the mean of many is a prediction. A state's shares are as the DFT code divides it among the atoms, and another division would give other shares.", "zero_of_the_shifts": "The blank only adds HfO₂ to HfO₂, which should shift nothing, yet its vacuum step lies 0.26 ± 0.05 V from that of the stack with no layer, for an unknown cause. So the zero of these shifts is unsure by about that much, and those from the blank were mostly more negative than the measured ones.", "threshold_shift_of_all_cells_V": {"mean": -0.485, "standard_error": 0.079, "cells": 127, "mean_from_the_stack_with_no_layer": -0.219}, "r2SCAN": {"vacuum_step_hafnia_less_silica_eV": -0.351, "slab_gap_eV": 3.01, "highest_filled_state_shares": {"Si": 0.0, "O": 0.95, "Hf": 0.04, "Ca": 0.0, "In": 0.0}, "lowest_empty_state_shares": {"Si": 0.02, "O": 0.58, "Hf": 0.05, "Ca": 0.02, "In": 0.33}, "threshold_shift_V": -1.193, "largest_force_left_eV_per_angstrom": 0.293, "dopants": {"Ca": {"effective_coordination_number": 4.47, "oxygen_bond_angstrom": 2.299, "share_of_its_oxygens_on_Si": 0.1, "share_of_its_oxygens_on_Hf": 0.9}, "In": {"effective_coordination_number": 4.61, "oxygen_bond_angstrom": 2.11, "share_of_its_oxygens_on_Si": 0.04, "share_of_its_oxygens_on_Hf": 0.96}}, "Si_O_Si_bridges": 47, "oxygens_on_one_Si": 2, "O_O_bonds": 0}, "structure_from_the_learned_potentials": {"cell_angstrom": [10.5, 10.5, 29.0], "elements": "Si O Si Si Si O O O O Si O O Si O O O O O Si O O Si O O Si Si O Si O Si O O O O Si O O Si O Si O O O Si Si O Si Si Si O Si O O O Si O O O O O O O O Si O O O O O Si O O Hf O Hf O O O O O O Hf O O O Hf Hf O Hf O O Hf Hf Hf O O Hf O Hf O O Hf Hf Hf O Hf O O O Hf O O Hf Hf Hf O O O O O O Hf O O Hf O O O O O O O O O O Hf O O Hf Hf O O O O O O Ca In O O O O O O In In In Ca O In O In O", "tags": "0000100111000100000111001101100111011011100001101100001110011011110010002212121222122121222221112111211221222211221221211221112222211111121111111111111111111111111", "positions_angstrom": [[8.664, 9.329, 6.279], [10.185, 8.838, 6.218], [7.684, 6.596, 6.132], [7.259, 2.282, 8.558], [8.01, 8.718, 11.615], [2.057, 10.131, 6.2], [5.978, 1.662, 7.764], [0.678, 7.543, 10.505], [4.26, 7.406, 11.81], [2.816, 2.396, 9.099], [9.453, 3.037, 5.285], [3.985, 9.291, 7.675], [4.941, 5.082, 6.305], [8.61, 10.195, 11.539], [10.035, 4.465, 7.534], [1.264, 8.725, 8.264], [8.048, 9.364, 7.799], [1.68, 3.224, 8.331], [7.469, 8.053, 8.599], [3.817, 9.732, 12.673], [3.252, 7.582, 9.413], [2.215, 9.794, 12.235], [6.226, 5.941, 5.789], [8.746, 0.332, 5.669], [5.28, 4.395, 9.262], [4.468, 5.805, 11.961], [8.416, 2.32, 7.443], [8.618, 1.254, 11.136], [4.165, 3.228, 9.357], [5.539, 1.998, 6.218], [4.389, 0.881, 5.948], [2.965, 5.125, 11.838], [9.184, 7.84, 12.333], [7.786, 1.381, 9.767], [3.386, 0.126, 6.99], [2.289, 2.031, 10.573], [0.809, 4.82, 10.096], [2.026, 5.938, 6.153], [7.94, 2.137, 12.27], [4.933, 8.857, 11.806], [6.763, 3.73, 9.111], [6.88, 1.986, 5.296], [7.811, 8.13, 5.531], [4.512, 8.522, 8.977], [0.859, 4.606, 8.448], [10.186, 1.66, 10.942], [1.109, 1.931, 11.643], [1.22, 8.806, 6.642], [1.376, 4.857, 11.643], [5.276, 5.258, 10.639], [9.922, 4.499, 5.905], [8.8, 5.603, 5.51], [1.813, 5.718, 7.754], [5.887, 7.891, 8.458], [0.26, 7.522, 12.092], [1.047, 3.405, 12.408], [6.506, 8.797, 12.324], [4.932, 5.23, 7.909], [3.539, 5.602, 5.687], [2.14, 9.65, 10.613], [1.551, 0.731, 12.663], [0.9, 5.006, 5.389], [4.951, 9.418, 10.279], [1.828, 8.338, 9.69], [7.87, 8.058, 10.146], [8.365, 10.449, 17.64], [4.967, 3.49, 5.994], [1.839, 7.519, 5.9], [1.274, 8.589, 12.825], [8.409, 1.913, 5.872], [7.998, 6.759, 7.747], [3.024, 1.074, 8.233], [6.143, 5.207, 22.189], [7.255, 3.458, 21.898], [4.432, 0.003, 19.539], [9.976, 10.455, 21.701], [6.437, 8.427, 16.273], [7.586, 1.708, 23.712], [0.73, 3.438, 18.1], [4.777, 1.705, 23.664], [9.975, 3.45, 21.697], [3.479, 10.455, 23.287], [8.3, 3.452, 18.024], [2.007, 10.454, 21.895], [7.257, 10.46, 21.899], [1.909, 8.736, 18.435], [0.892, 1.704, 22.178], [8.542, 5.218, 19.768], [0.893, 8.705, 22.18], [2.335, 8.706, 23.71], [2.334, 1.707, 23.704], [8.731, 3.455, 23.285], [0.893, 5.204, 22.179], [9.799, 3.46, 19.538], [3.11, 7.201, 17.719], [8.439, 0.405, 14.713], [6.144, 8.709, 22.187], [8.364, 6.845, 17.79], [9.69, 6.906, 19.627], [0.547, 5.258, 20.01], [4.727, 10.458, 21.704], [4.39, 6.91, 19.612], [7.106, 1.734, 18.4], [8.73, 10.457, 23.287], [7.588, 5.206, 23.715], [7.661, 2.229, 14.219], [10.029, 1.706, 23.657], [4.778, 5.206, 23.663], [2.005, 6.955, 21.897], [6.141, 1.708, 22.188], [5.218, 5.717, 13.383], [8.461, 6.44, 14.812], [3.48, 6.954, 23.289], [3.477, 3.455, 23.288], [9.761, 10.46, 19.6], [9.974, 6.954, 21.697], [4.777, 8.704, 23.66], [3.322, 8.692, 19.877], [2.334, 5.205, 23.709], [3.069, 10.328, 17.888], [5.778, 3.37, 18.173], [8.733, 6.955, 23.288], [7.587, 8.711, 23.714], [0.609, 1.647, 19.959], [7.028, 5.115, 18.348], [5.851, 5.247, 20.06], [4.726, 6.955, 21.704], [10.029, 5.203, 23.654], [4.726, 3.455, 21.705], [2.006, 3.457, 21.892], [10.029, 8.7, 23.656], [8.604, 1.636, 19.748], [0.63, 8.747, 20.088], [5.899, 10.413, 18.11], [5.892, 1.578, 20.06], [7.022, 8.607, 18.361], [3.299, 5.194, 19.34], [7.255, 6.958, 21.904], [1.855, 1.674, 17.911], [9.772, 6.865, 16.175], [0.548, 10.345, 18.038], [5.94, 3.254, 14.219], [3.125, 2.993, 16.863], [0.859, 1.551, 16.049], [0.45, 7.184, 18.071], [5.806, 6.922, 18.205], [4.782, 6.998, 16.139], [1.712, 5.347, 17.985], [8.587, 8.703, 19.669], [3.297, 1.729, 19.47], [5.855, 8.694, 20.035], [6.037, 5.134, 16.298], [8.814, 3.636, 14.695], [10.401, 8.595, 15.663], [4.354, 3.459, 19.681], [6.853, 10.275, 15.898], [10.044, 0.019, 16.068], [0.524, 3.544, 15.105], [0.559, 5.972, 12.515], [5.01, 3.239, 16.133], [0.773, 5.512, 16.073], [6.998, 5.161, 14.398], [6.603, 1.758, 16.204]]}, "structure_after_r2SCAN": {"cell_angstrom": [10.5, 10.5, 29.0], "elements": "Si O Si Si Si O O O O Si O O Si O O O O O Si O O Si O O Si Si O Si O Si O O O O Si O O Si O Si O O O Si Si O Si Si Si O Si O O O Si O O O O O O O O Si O O O O O Si O O Hf O Hf O O O O O O Hf O O O Hf Hf O Hf O O Hf Hf Hf O O Hf O Hf O O Hf Hf Hf O Hf O O O Hf O O Hf Hf Hf O O O O O O Hf O O Hf O O O O O O O O O O Hf O O Hf Hf O O O O O O Ca In O O O O O O In In In Ca O In O In O", "tags": "0000100111000100000111001101100111011011100001101100001110011011110010002212121222122121222221112111211221222211221221211221112222211111121111111111111111111111111", "positions_angstrom": [[8.664, 9.329, 6.279], [10.185, 8.838, 6.218], [7.684, 6.596, 6.132], [7.259, 2.282, 8.558], [8.023, 8.699, 11.602], [2.057, 10.131, 6.2], [5.978, 1.662, 7.764], [0.662, 7.562, 10.535], [4.403, 7.314, 11.949], [2.842, 2.406, 9.077], [9.453, 3.037, 5.285], [3.985, 9.291, 7.675], [4.941, 5.082, 6.305], [8.736, 10.097, 11.329], [10.035, 4.465, 7.534], [1.264, 8.725, 8.264], [8.048, 9.364, 7.799], [1.68, 3.224, 8.331], [7.469, 8.053, 8.599], [3.783, 9.685, 12.661], [3.249, 7.601, 9.463], [2.181, 9.802, 12.246], [6.226, 5.941, 5.789], [8.746, 0.332, 5.669], [5.299, 4.385, 9.238], [4.359, 5.689, 11.885], [8.416, 2.32, 7.443], [8.725, 1.178, 11.029], [4.204, 3.21, 9.303], [5.539, 1.998, 6.218], [4.389, 0.881, 5.948], [2.843, 5.173, 11.568], [9.155, 7.813, 12.352], [7.777, 1.366, 9.746], [3.386, 0.126, 6.99], [2.386, 2.018, 10.562], [0.658, 4.828, 10.054], [2.026, 5.938, 6.153], [8.157, 1.972, 12.271], [4.928, 8.82, 11.824], [6.788, 3.74, 9.091], [6.88, 1.986, 5.296], [7.811, 8.13, 5.531], [4.512, 8.522, 8.977], [0.859, 4.606, 8.448], [10.278, 1.585, 10.726], [1.131, 1.921, 11.53], [1.22, 8.806, 6.642], [1.259, 4.846, 11.583], [5.27, 5.249, 10.602], [9.922, 4.499, 5.905], [8.8, 5.603, 5.51], [1.813, 5.718, 7.754], [5.887, 7.891, 8.458], [0.233, 7.51, 12.128], [0.991, 3.371, 12.285], [6.514, 8.878, 12.336], [4.932, 5.23, 7.909], [3.539, 5.602, 5.687], [2.105, 9.667, 10.624], [1.528, 0.766, 12.633], [0.9, 5.006, 5.389], [4.942, 9.378, 10.301], [1.805, 8.349, 9.708], [7.811, 7.991, 10.159], [8.034, 9.278, 17.108], [4.967, 3.49, 5.994], [1.839, 7.519, 5.9], [1.233, 8.609, 12.852], [8.409, 1.913, 5.872], [7.998, 6.759, 7.747], [3.024, 1.074, 8.233], [5.762, 4.021, 21.707], [6.873, 2.271, 21.416], [4.102, -1.193, 19.063], [9.595, 9.268, 21.219], [6.143, 7.337, 15.724], [7.204, 0.522, 23.23], [0.334, 2.239, 17.55], [4.395, 0.518, 23.182], [9.594, 2.264, 21.215], [3.097, 9.268, 22.806], [7.916, 2.266, 17.618], [1.625, 9.267, 21.414], [6.875, 9.273, 21.417], [1.569, 7.541, 17.99], [0.51, 0.518, 21.696], [8.191, 4.062, 19.298], [0.512, 7.518, 21.698], [1.953, 7.519, 23.228], [1.952, 0.521, 23.222], [8.35, 2.268, 22.804], [0.512, 4.017, 21.697], [9.43, 2.286, 19.051], [2.811, 6.051, 17.284], [8.298, -0.53, 14.276], [5.762, 7.522, 21.705], [8.076, 5.638, 17.238], [9.351, 5.72, 19.129], [0.191, 4.043, 19.514], [4.346, 9.271, 21.222], [4.062, 5.77, 19.13], [6.736, 0.55, 17.925], [8.349, 9.27, 22.805], [7.206, 4.019, 23.233], [7.58, 1.397, 14.112], [9.647, 0.519, 23.175], [4.396, 4.02, 23.181], [1.624, 5.768, 21.415], [5.759, 0.521, 21.706], [4.859, 5.205, 13.333], [8.31, 5.378, 14.158], [3.098, 5.767, 22.807], [3.095, 2.268, 22.806], [9.38, 9.255, 19.134], [9.592, 5.767, 21.215], [4.396, 7.518, 23.178], [2.957, 7.517, 19.441], [1.953, 4.018, 23.227], [2.722, 9.141, 17.45], [5.42, 2.202, 17.672], [8.352, 5.769, 22.806], [7.206, 7.525, 23.232], [0.265, 0.473, 19.451], [6.694, 3.968, 17.87], [5.498, 4.087, 19.561], [4.344, 5.769, 21.222], [9.648, 4.016, 23.172], [4.344, 2.268, 21.223], [1.625, 2.27, 21.41], [9.648, 7.514, 23.174], [8.241, 0.422, 19.268], [0.255, 7.546, 19.611], [5.547, 9.244, 17.616], [5.53, 0.403, 19.576], [6.68, 7.47, 17.831], [2.952, 4.053, 18.921], [6.874, 5.772, 21.422], [1.494, 0.46, 17.549], [9.551, 5.654, 15.653], [0.197, 9.158, 17.6], [5.817, 2.393, 13.814], [2.734, 2.066, 16.381], [0.79, 0.227, 15.606], [0.146, 5.979, 17.599], [5.489, 5.812, 17.722], [4.416, 5.936, 15.654], [1.441, 4.134, 17.512], [8.225, 7.515, 19.148], [2.976, 0.571, 18.978], [5.5, 7.55, 19.542], [5.723, 4.074, 15.902], [8.732, 2.575, 14.963], [10.195, 7.404, 15.199], [4.013, 2.313, 19.191], [6.66, 9.162, 15.287], [9.824, -1.167, 15.604], [0.509, 2.328, 14.966], [0.533, 5.962, 12.51], [4.669, 2.191, 15.656], [0.638, 4.428, 15.573], [6.677, 4.3, 14.035], [6.233, 0.622, 15.702]]}, "run_times": ["melt and quench of 2 cells with the learned potential PET-MAD, 64 runs (163 atoms): 2,152 to 5,158 s each on 4 vCPUs (AMD EPYC, Intel Xeon).", "r²SCAN relaxation, 127 runs (163 atoms): 127 to 1,056 s each on 16 vCPUs (AMD EPYC, Intel Xeon).", "HSE06 single point, 4 runs (163 atoms): 449 to 488 s each on 16 vCPUs (AMD EPYC)."]}